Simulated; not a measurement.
{"formula": "Y2Co3Si", "space_group": "P6_3/mmc", "property": "optical response and colour of a metal", "method": {"name": "r²SCAN", "program": "dft", "known_error": "In our tests on 21 metals, its reflectance near 633 nm missed the measured one by 4 percentage points in the median, but by 19 to 28 in copper, TiN and AuAl₂, and in an earlier test by 38 in VN."}, "notes": ["The spectrum is that of independent particles, without local fields or spin–orbit coupling. The free electrons' damping isn't calculated, but taken as 0.1 eV. The transitions between bands are smeared by 0.1 eV, and their lifetimes, which would smooth peaks and dips, are left out.", "A reflectance is a flat surface's at normal incidence, and the colour is that of its mirror reflection in daylight. They and ε are means over polarisations. The film is free-standing and has that mean ε, and the sunlight is AM1.5G. The sphere is far smaller than the wavelength, and a value for a range is a mean over photon energy.", "These are the figures of the magnetic order that is given, and can change much with that order. The plasma energy and colour can be far off if the moments are false.", "The lowest plasmon is taken as the first energy at which ε₁ rises through zero with an ε₂ under 2, or under 5 if that zero is sharp. The strongest peak of energy loss can lie far higher. Over 8 eV ε₁ often grazes zero, so the plasmon can be many eV wide, and another zero could have counted. Its energy hasn't been tested against measurement.", "The remaining notes are on the crystal's structure and ground state.", "r²SCAN puts the magnetic metals Cr, Fe and Co too low in energy beside many of their compounds, so one that has been made can seem unstable, most of all where that element is among its competing phases.", "r²SCAN can give a metal moments that are too large, or that the real one lacks, and can choose the wrong order."], "caution": "The crystal's structure or ground state is in some doubt; see the notes after the results.", "values": {"unscreened_plasma_energy_of_free_electrons_eV": 2.46, "least_unscreened_plasma_energy_over_polarisations_eV": 2.14, "polarisation_of_plasmon_and_onset": "along c", "lowest_plasmon_eV": 15.63, "interband_onset_eV": null, "reflectance_percent": {"450 nm": 54, "550 nm": 57, "633 nm": 59, "650 nm": 59}, "permittivity_at_633_nm": {"ε1": -1.0, "ε2": 25}, "interband_ε2": {"0.5 eV": 41, "0.75 eV": 38, "1 eV": 35, "1.25 eV": 34, "1.5 eV": 31, "2 eV": 25, "3 eV": 15, "5 eV": 8.1}, "plasmonic_quality_−ε1/ε2_at_633_nm": 0.04, "colour_CIELAB": {"L*": 80, "a*": 1, "b*": 3, "C*": 4}, "sunlight_absorbed_by_an_opaque_piece_percent": 43, "daylight_through_a_10_nm_film_percent": 21, "width_of_hyperbolic_range_eV": 0.0, "absorption_of_a_small_sphere_in_water_um2_per_um3": {"400 to 700 nm": 14, "700 to 1350 nm": 3.8}, "mean_interband_ε2_from_800_to_2500_nm": 36}, "structure": {"cell": {"a": 5.124, "c": 8.433}, "sites": [["Y", "4f", "1/3", "2/3", 0.0675], ["Co", "6h", 0.8283, 0.6566, 0.25], ["Si", "2a", 0, 0, 0]], "relaxed_in": "r²SCAN", "starting_structure": "a calculated one from the Alexandria database"}, "ground_state": {"method": "r²SCAN", "program": "dft", "energy_above_hull_meV_per_atom": 88, "magnetic_order": "ferromagnetic", "kind_of_order_is_decided_in_this_method": false}, "notes_on_the_results": {"notes": ["The free electrons' plasma energy is 2.46 eV (2.1 across c and 3.0 along c). The plasmon is given for light polarised along c, where the crystal conducts best. That polarisation's ε₁ first rises through zero at 0.58 eV, but with an ε₂ of 39 that is too damped to count as a plasmon. The lowest zero that is sharp, or has little loss, is the plasmon at 15.63 eV.", "For light polarised along c, the ε₂ of the transitions between bands is already over 1 at 0.3 eV, the lowest energy that is looked at, so no onset is given. A clear window, in which it stays under 1 just above the plasmon, is looked for only where the plasmon lies under 5 eV.", "At 633 nm, by axis, ε is 3.6 + 25i across c and −10 + 26i along c. Depending on the polarisation, it reflects 55% across c and 66% along c, a contrast of 11 points.", "The absorption of a small sphere of it in water has no strong, clear peak between 0.5 and 5 eV, but rises to 58 μm² per μm³ by 5 eV. The sphere's plasmon needs ε₁ near −3.5 and a small ε₂.", "From 1.50 eV to 2.51 eV, ε₁ is negative for one polarisation and positive for another, and that is the widest of several such stretches. But to count as hyperbolic it has to be larger in size than ε₂ in both, and no such range is 0.05 eV wide. Within that stretch it comes nearest at 1.69 eV, where ε is 8.1 + 28i across c and −11 + 38i along c.", "The remaining notes are on the crystal's structure and ground state.", "The magnetic order is undecided, since the lowest states are too close to rank with confidence."]}, "run_times": {"this_property": ["r²SCAN single point with independent-particle optics (12 atoms, 600 k-points, 190 bands, k·p interpolation between the k-points, spin-polarised): 61 s on 16 vCPUs (AMD EPYC)."]}}